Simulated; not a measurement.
{"formula": "ErMoO4Cl", "space_group": "C2/m", "property": "point defect", "of": {"defect": "S on Cl's site"}, "method": {"name": "HSE06 supercell at one k-point, with the atoms held where r²SCAN left them after a search in PBEsol, and corrected for its size", "program": "VASP 6.6.1, with our DFT code for the band gap and the permittivities, and pydefect 0.10.1 for the correction"}, "notes": ["Charges from +3 to −1 were calculated, in a supercell of 56 atoms whose images lie 9.9 Å apart. There, at one mean-value k-point, away from Γ, VASP relaxed 19 defect structures with PBEsol, and then, with r²SCAN, the best at each charge that the defect held. A relaxation stops, often at its first step in the second functional, once it is predicted to gain under 4 meV more in the first or 8 meV in the second, and that gain is counted. One that runs out of steps may have up to 50 meV left. The size correction (after Kumagai and Oba) uses a static permittivity of 8.2 to 10.2 by axis.", "Only the nearest neighbours are listed, so longer bonds may be left out.", "The remaining notes are on the crystal's structure and ground state.", "Er is calculated as trivalent, with its 4f electrons held in the core, so their moment and levels are left out. Its PAW file is pslibrary's, regenerated with an added f projector that was set by agreement with VASP.", "The gap in r²SCAN is usually too narrow, but the 4f levels that are left out, above all Pr's and Tb's, can really lie inside a wide gap, and make the real one narrower still."], "caution": "Some of these results are doubtful; see the notes after them.", "structure": {"cell": {"a": 10.157, "b": 7.162, "c": 6.785, "beta": 107.41}, "sites": [["Er", "4i", 0.2229, 0, 0.1105], ["Mo", "4i", 0.3626, 0, 0.7314], ["O", "4i", 0.2954, 0, 0.4636], ["O", "4i", 0.4569, 0, 0.1989], ["O", "8j", 0.2006, 0.309, 0.1534], ["Cl", "4i", 0.0093, 0, 0.7645]], "relaxed_in": "r²SCAN", "starting_structure": "a calculated one from the Materials Project"}, "values": {"host_band_gap_eV": 3.76, "stable_charges": [3, 1, 0, -1], "further_charges_may_be_stable": true, "transition_levels": [{"charges": "+3/+1", "above_valence_band_eV": 0.78, "below_conduction_band_eV": 2.97}, {"charges": "+1/0", "above_valence_band_eV": 2.41, "below_conduction_band_eV": 1.35}, {"charges": "0/-1", "above_valence_band_eV": 2.57, "below_conduction_band_eV": 1.18}]}, "ground_state": {"method": "r²SCAN", "program": "our DFT code", "energy_above_hull_meV_per_atom": 0, "magnetic_order_without_4f_moments": "none"}, "notes_on_the_results": {"notes": ["VASP then ran HSE06 on five of the defect's structures and on the perfect cell, with the atoms held. Those are the states that were stable in r²SCAN or might become so, and the hybrid hasn't tested any other charge. The valence-band top is the perfect cell's highest level, moved by r²SCAN's step from its k-point to the true top, and the gap of 3.8 eV is HSE06's by our DFT code. The 4f electrons of Er are held in the core, so any band edge, level or trapping that they would bring is left out.", "As the Fermi level rises through the gap, the defect's charge goes from +3 to +1, then 0, then −1. (+3/+1) lies 0.78 eV above the valence-band top and 2.97 eV below the conduction-band bottom. It takes more than one electron at once, but there the charge +2 lies 0.01 eV higher, so near that a negative U isn't shown. (+1/0) lies 2.41 eV above the valence-band top and 1.35 eV below the conduction-band bottom. (0/−1) lies 2.57 eV above the valence-band top and 1.18 eV below the conduction-band bottom.", "Counting from the valence-band top, the study from r²SCAN's energies, in the same gap, has (+3/+2) at 0.65 eV; (+2/+1) at 0.78 eV; (+1/0) at 2.09 eV; (0/−1) at 2.48 eV.", "At a charge of −1, it has 2 Er at 2.60 Å, 5 O at 3.07 to 3.43 Å and 1 Cl at 3.37 Å, where Cl had 2 Er at 2.68 to 2.74 Å, 5 O at 3.02 to 3.23 Å and 1 Cl at 3.26 Å. At a charge of 0, with one unpaired electron and 73% of the atoms' spin on one S, it has 2 Er at 2.70 Å, 1 Cl at 3.00 Å and 5 O at 3.08 to 3.28 Å, where Cl had 2 Er at 2.68 to 2.74 Å, 5 O at 3.02 to 3.23 Å and 1 Cl at 3.26 Å. At a charge of +1, it has 2 Cl at 2.07 to 2.93 Å, 2 Er at 2.69 Å and 5 O at 2.97 to 3.21 Å, where Cl had 2 Er at 2.68 to 2.74 Å, 5 O at 3.02 to 3.23 Å and 1 Cl at 3.26 Å, and one Cl atom has moved 1.6 Å towards the defect's site. At a charge of +3, it has 2 O at 1.70 to 2.77 Å and 1 Cl at 1.99 Å, where Cl had 2 Er at 2.68 to 2.74 Å, 5 O at 3.02 to 3.23 Å and 1 Cl at 3.26 Å (of which 2 Er are now 3.00 to 3.96 Å away, 3 O are now 3.48 to 4.06 Å away and 1 Cl is now 3.90 Å away), and lies 1.2 Å off the site, and one Cl atom has moved 2.2 Å towards the defect's site.", "At a charge of +3, HSE06 leaves a force of 1.0 eV/Å, net of any in the perfect cell, on an atom, so that state might gain up to some tenths of an eV by relaxing.", "The charge 0 is stable by only 0.08 eV, which is within this method's error, so it may not be stable at all. In the study in r²SCAN, the last hole at a charge of +3 is bound hardly more deeply, if at all, than one that traps itself in the perfect crystal, which gains 0.87 eV with its self-interaction avoided. So it may belong or pass to the host, and that charge may not be stable. In such a compound of Mo, HSE06's gap may be too wide as well as too narrow, and the levels' depths err with it."], "on_the_method": {"known_error": "Only two deep acceptors' levels were checked, which were 0.06 and 0.13 eV deeper than measured."}}, "run_times": {"this_property": ["Our DFT code, r²SCAN single point (14 atoms, 48 k-points): 9 s on 4 vCPUs (AMD EPYC).", "Our DFT code, HSE06 single point with band energies (14 atoms, 48 k-points, bands at 5 k-points): 2.3 min on 16 vCPUs (AMD EPYC).", "Our DFT code, r²SCAN single point with band energies (14 atoms, 84 k-points, bands at 4 k-points): 12 s on 4 vCPUs (AMD EPYC).", "Our DFT code, r²SCAN DFPT Γ-point phonons, permittivity and Born charges with their ground state (14 atoms, 48 k-points): 4.8 min on 16 vCPUs (AMD EPYC).", "pydefect, finite-size charge corrections, 23 runs: 2 to 7 s each on 4 vCPUs, summing to 64 s.", "Its runs, timed or not, include those on the perfect crystal, and the semilocal search for the defect's structures."]}}